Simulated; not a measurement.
{"formula": "YScNi2", "space_group": "P4/mmm", "property": "plasma frequency and Fermi velocity", "method": {"name": "r²SCAN", "program": "The DFT code and BoltzTraP2 26.3.1", "known_error": "In our tests on 28 metals, its plasma frequencies missed the measured ones by 13% in the median and were mostly too high, most of all in the magnets Fe and FeSn, at 1.7 and 2.6 times the measured."}, "notes": ["BoltzTraP2 interpolated the bands from 256 irreducible k-points. The sums over the Fermi surface are at 300 K, without spin–orbit coupling. The plasma frequency is Drude's, unscreened. All electrons are taken to have one mean free path λ, which isn't calculated. Correlations that make electrons heavier are left out."], "structure": {"cell": {"a": 3.257, "c": 6.523}, "sites": [["Y", "1a", 0, 0, 0], ["Sc", "1b", 0, 0, 0.5], ["Ni", "2h", 0.5, 0.5, 0.2785]], "relaxed_in": "r²SCAN", "starting_structure": "a calculated one from the Alexandria database"}, "values": {"plasma_frequency_eV": 5.8, "rms_fermi_velocity_1e5_m_per_s": 5.79, "resistivity_times_mean_free_path_1e-16_ohm_m2": 8.61, "lowest_plasma_frequency_eV": 5.77, "highest_plasma_frequency_eV": 5.81, "resistivity_times_mean_free_path_along_best_axis_1e-16_ohm_m2": 8.54, "resistivity_times_mean_free_path_along_worst_axis_1e-16_ohm_m2": 8.74}, "ground_state": {"method": "r²SCAN", "program": "dft", "energy_above_hull_meV_per_atom": 45, "magnetic_order": "none"}, "notes_on_the_results": {"notes": ["The plasma frequency is 5.81 eV in the ab plane and 5.77 along c, with a root mean square of 5.80. On their own k-mesh, these sums have 0.66 states per eV and atom at the Fermi level.", "The resistivity times λ is 8.54 × 10⁻¹⁶ Ω m² in the ab plane and 8.74 along c, with a harmonic mean of 8.61.", "The remaining notes are on the crystal's structure and ground state.", "Another structure of this formula, one from Alexandria in space group Amm2, lies 7 meV per atom below the crystal."]}, "run_times": {"this_property": ["r²SCAN single point with band energies, 3 runs (4 atoms, 576 k-points): from 12 s (bands at 108 k-points) to 23 s (bands at 320 k-points) on 4 vCPUs (Intel Xeon), summing to 49 s.", "BoltzTraP2, band interpolation and Boltzmann transport, 2 runs (4 atoms, 4 bands): 9 s (108 irreducible k-points) and 11 s (256 irreducible k-points) on 4 vCPUs (Intel Xeon).", "Together these used 4.6 vCPU-minutes."]}}